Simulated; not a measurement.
{"material": "amorphous B₇₅N₁₈H₇ at 2.469 g/cm³", "family": "covalent amorphous films", "design": {"base": "B", "second": "N", "second_percent": 18, "third": "H", "third_percent": 7, "fourth": null, "fourth_percent": 0, "packing": 90}, "nominal_atomic_percent": {"B": 75.0, "H": 7.0, "N": 18.0}, "method": "One cell of this glass, which learned potentials quenched from the melt and DFT then relaxed. One cell's values scatter about the glass's. Springs hindered gas molecules from forming while it was hot, and where there is Si they also hinder any O from bonding to C or H. The density is an input. So fast a quench leaves far more dangling bonds than a real film has, and the composition may really crystallise or unmix. VASP then calculated the cells in r²SCAN+rVV10 at one k-point, without spin. A cell counts as relaxed if no force is over 0.15 eV/Å. A learned potential proposes how the ions follow a strain or a field, and directions in which it slides are pinned. That can leave one cell's modulus a fifth too high. The moduli are Voigt's averages, an upper bound. Neighbours are counted within 0.4 Å of the sum of their covalent radii but not across four-membered rings, and their means are over the atoms other than hydrogen. The mean bond length averages each kind of bond's median, and leaves out bonds to hydrogen. The formation energy is from the elements' crystals and molecules, whose runs had their own cutoff and k-meshes, with no correction. The electrons' responses are plain r²SCAN's. The spectrum is of independent electrons on a finer mesh, with the empty bands raised by HSE06's shift. The index is at 633 nm, from ε∞ in a finite field, with that spectrum's dispersion. A defect's absorption can pull a cell's index below √ε∞.", "check_against_measurements": {"summary": "Against measurements on deposited films, at their measured densities, this method's mean error, and its root-mean-square error in a change, were: Young's modulus 15% high and 31% (9 cases, and 4 with no value); index 31% high and 76% (10 cases, and 7 with no value); dielectric constant κ 4% low and 23% (13 cases, and 1 with no value). Over amorphous materials of all sorts, they were 1% high and 2% for 50 bond lengths, and 1% high and 13% for 53 coordination numbers. The index did no better than predicting no change. No formation energy or thermal conductivity was compared.", "properties": {"Young's modulus": {"bar": "missed, with an error in a change of 31%, against a bar of 22% and 143% for predicting no change", "least_change_taken_as_resolved": "37%"}, "dielectric constant κ": {"bar": "missed, with an error in a change of 23%, against a bar of 15% and 40% for predicting no change", "least_change_taken_as_resolved": "27%"}, "mean bond length": {"bar": "missed, with an error in a change of 2.7% among films, against a bar of 2% and 22% for predicting no change", "least_change_taken_as_resolved": "4%"}, "mean coordination number": {"bar": "missed, with an error in a change of 13% (15% among films), against a bar of 10% and 69% for predicting no change", "least_change_taken_as_resolved": "17%"}}, "failed": {"refractive index": "an error in a change of 76%, against a bar of 3.5% and 18% for predicting no change"}}, "atoms_in_the_cell": {"B": 81, "H": 8, "N": 19}, "density_g_per_cm3": 2.469, "youngs_modulus_gpa": 386.881, "mean_coordination": 5.03, "mean_bond_length_angstrom": 1.714, "formation_energy_ev_per_atom": -0.198, "pressure_gpa": 0.385, "bulk_modulus_gpa": 215.447, "shear_modulus_gpa": 161.105, "failures": [], "structure_from_the_learned_potential": {"cubic_cell_side_angstrom": 9.179, "positions_angstrom": {"B": [[8.092, 8.677, 7.893], [7.464, 3.791, 0.938], [5.517, 0.85, 4.853], [1.064, 7.675, 6.197], [3.004, 9.011, 1.933], [7.284, 6.447, 7.709], [0.88, 3.033, 8.823], [5.175, 4.349, 6.338], [0.742, 3.344, 5.824], [4.96, 9.17, 6.41], [1.956, 8.855, 7.05], [3.61, 6.535, 5.051], [1.778, 1.718, 8.013], [1.388, 0.221, 5.484], [7.692, 6.186, 6.118], [2.773, 7.932, 5.654], [3.748, 2.304, 2.543], [4.923, 1.639, 6.677], [7.741, 4.571, 5.575], [5.502, 8.433, 4.057], [1.745, 0.178, 8.684], [2.686, 3.006, 8.833], [0.075, 5.958, 2.674], [6.128, 3.146, 8.896], [5.782, 2.815, 5.858], [1.908, 4.132, 2.665], [7.454, 7.771, 2.456], [7.142, 2.064, 0.745], [4.509, 0.621, 7.951], [2.892, 5.665, 7.366], [5.719, 6.252, 8.424], [3.469, 2.103, 7.59], [0.354, 2.352, 7.268], [4.631, 5.76, 7.18], [7.762, 8.967, 6.169], [6.624, 2.13, 7.318], [6.574, 5.511, 4.838], [6.661, 3.814, 7.211], [9.069, 8.427, 5.197], [7.896, 2.164, 4.941], [2.443, 3.287, 5.481], [2.104, 6.283, 5.881], [2.52, 0.122, 4.242], [3.984, 3.068, 6.218], [6.195, 2.813, 2.996], [5.338, 4.512, 8.209], [0.622, 8.006, 7.922], [8.04, 4.873, 7.296], [5.94, 1.472, 8.737], [1.638, 1.813, 6.231], [4.14, 0.507, 3.931], [2.515, 6.527, 2.508], [0.399, 4.107, 7.426], [1.966, 4.487, 8.253], [1.341, 1.701, 2.599], [8.096, 1.026, 2.344], [3.836, 6.975, 8.118], [7.021, 4.856, 8.764], [6.178, 6.997, 5.392], [5.053, 7.391, 0.319], [6.251, 8.64, 5.576], [8.59, 7.557, 6.629], [3.702, 3.969, 7.724], [5.44, 9.107, 0.163], [4.982, 5.786, 5.493], [8.823, 0.895, 5.388], [8.665, 3.58, 3.137], [8.142, 1.343, 6.958], [0.693, 8.387, 2.589], [2.247, 6.107, 8.863], [4.38, 4.714, 2.603], [8.86, 2.759, 0.853], [4.992, 7.103, 2.029], [3.825, 8.506, 8.911], [6.728, 7.75, 8.871], [5.588, 0.395, 1.859], [7.598, 1.044, 8.572], [3.624, 8.437, 7.156], [3.742, 7.961, 4.027], [6.752, 5.395, 2.964], [1.722, 4.643, 6.445]], "H": [[2.631, 3.578, 4.376], [7.364, 7.469, 0.663], [3.271, 2.875, 0.654], [0.728, 7.186, 0.644], [0.172, 6.122, 8.729], [8.889, 7.821, 4.231], [2.789, 5.998, 0.713], [2.483, 5.804, 4.732]], "N": [[6.39, 2.201, 4.593], [3.523, 7.6, 2.515], [0.883, 6.847, 8.878], [9.1, 2.144, 2.406], [4.145, 0.845, 2.385], [6.003, 8.208, 2.629], [0.522, 4.576, 2.787], [7.228, 3.917, 2.59], [5.377, 5.718, 2.461], [7.856, 6.392, 2.651], [2.321, 2.693, 2.566], [8.618, 3.487, 4.894], [2.946, 5.127, 2.604], [2.654, 8.893, 0.513], [8.493, 8.818, 2.328], [6.685, 1.506, 2.12], [1.112, 6.982, 2.557], [4.764, 3.285, 2.73], [1.747, 0.244, 2.805]]}}, "structure_relaxed_by_dft": {"cubic_cell_side_angstrom": 9.179, "positions_angstrom": {"B": [[8.119, 8.663, 7.89], [7.499, 3.793, 0.992], [5.526, 0.868, 4.917], [1.06, 7.678, 6.168], [3.012, 9.011, 1.936], [7.155, 6.557, 7.561], [0.896, 3.022, 8.81], [5.018, 4.412, 6.618], [0.747, 3.353, 5.82], [4.987, 0.038, 6.414], [1.918, 8.886, 7.082], [3.625, 6.494, 5.026], [1.754, 1.671, 7.978], [1.382, 0.194, 5.487], [7.713, 6.182, 6.083], [2.768, 7.992, 5.583], [3.766, 2.306, 2.533], [4.893, 1.654, 6.653], [7.696, 4.532, 5.594], [5.503, 8.488, 4.038], [1.693, 0.165, 8.709], [2.678, 2.945, 8.797], [0.095, 5.961, 2.672], [6.127, 3.181, 9.046], [5.822, 2.862, 5.957], [1.927, 4.129, 2.641], [7.478, 7.777, 2.448], [7.138, 2.063, 0.772], [4.479, 0.613, 7.894], [2.931, 5.654, 7.272], [5.629, 6.281, 8.415], [3.431, 2.065, 7.505], [0.324, 2.311, 7.252], [4.736, 6.203, 6.863], [7.753, 8.99, 6.139], [6.604, 2.114, 7.372], [6.661, 5.578, 4.802], [6.627, 3.837, 7.273], [9.069, 8.457, 5.191], [7.904, 2.188, 4.929], [2.453, 3.255, 5.483], [2.082, 6.3, 5.798], [2.555, 0.151, 4.26], [3.996, 3.115, 6.218], [6.207, 2.825, 3.026], [5.307, 4.517, 8.402], [0.617, 7.984, 7.918], [8.017, 4.883, 7.325], [5.854, 1.541, 8.809], [1.605, 1.781, 6.206], [4.156, 0.529, 3.912], [2.533, 6.518, 2.481], [0.388, 4.111, 7.423], [2.013, 4.485, 8.201], [1.353, 1.702, 2.604], [8.108, 1.035, 2.354], [3.861, 6.953, 8.104], [7.011, 4.757, 8.781], [6.164, 6.92, 5.747], [5.041, 7.466, 0.31], [6.242, 8.592, 5.567], [8.598, 7.57, 6.614], [3.769, 3.91, 7.807], [5.483, 9.147, 0.115], [5.013, 5.674, 5.354], [8.855, 0.959, 5.499], [8.677, 3.594, 3.147], [8.103, 1.285, 7.082], [0.706, 8.387, 2.581], [2.274, 6.085, 8.794], [4.404, 4.714, 2.585], [8.893, 2.811, 0.875], [5.007, 7.113, 2.006], [3.76, 8.517, 8.865], [6.755, 7.709, 8.872], [5.609, 0.403, 1.858], [7.37, 0.948, 8.62], [3.59, 8.432, 7.13], [3.785, 7.95, 4.03], [6.771, 5.401, 2.96], [1.738, 4.647, 6.418]], "H": [[2.601, 3.399, 4.343], [7.413, 7.367, 0.636], [3.243, 2.694, 0.608], [0.786, 7.107, 0.643], [0.189, 6.077, 8.712], [8.873, 7.876, 4.21], [2.844, 6.001, 0.643], [2.351, 5.79, 4.685]], "N": [[6.407, 2.235, 4.645], [3.541, 7.593, 2.523], [0.902, 6.804, 8.854], [9.114, 2.153, 2.439], [4.167, 0.84, 2.375], [6.021, 8.217, 2.617], [0.545, 4.58, 2.81], [7.243, 3.925, 2.618], [5.396, 5.716, 2.435], [7.883, 6.4, 2.651], [2.335, 2.688, 2.538], [8.615, 3.502, 4.905], [2.96, 5.12, 2.562], [2.623, 8.898, 0.525], [8.512, 8.826, 2.302], [6.697, 1.509, 2.175], [1.131, 6.98, 2.528], [4.779, 3.279, 2.748], [1.759, 0.242, 2.822]]}}, "run_times": ["melt and quenches on learned NEPs in LAMMPS, and an anneal on PET-MAD-S 1.6, 6 runs (104 to 108 atoms): 5,794 to 6,267 s each on 4 vCPUs (AMD EPYC).", "r²SCAN+rVV10 relaxation in VASP, 6 runs (104 to 108 atoms): 342 to 1,065 s each on 16 vCPUs (AMD EPYC, Intel Xeon).", "r²SCAN response to a field in VASP, 4 runs (104 to 108 atoms): 637 to 1,008 s each on 16 vCPUs (AMD EPYC, Intel Xeon).", "r²SCAN+rVV10 force constants in VASP, 4 runs (104 to 108 atoms): 433 to 744 s each on 16 vCPUs (AMD EPYC, Intel Xeon).", "r²SCAN+rVV10 elastic constants in VASP, 6 runs (104 to 108 atoms): 621 to 1,127 s each on 16 vCPUs (AMD EPYC).", "HSE06 levels in VASP, 4 runs (104 to 108 atoms): 39 to 69 s each on 16 vCPUs (AMD EPYC, Intel Xeon).", "r²SCAN optical spectrum in VASP, 4 runs (104 to 108 atoms): 127 to 228 s each on 16 vCPUs (Intel Xeon)."]}